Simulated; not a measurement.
{"formula": "PdGeS3", "space_group": "C2/m", "property": "shifts of the vibrations at Γ with pressure", "method": {"name": "harmonic modes at Γ, from force constants by displacements in r²SCAN+rVV10, in cells with 2% less and more volume, with the shape and atoms relaxed", "program": "The DFT code, with our own scripts for the modes and their slopes", "known_error": "In our tests on 14 insulators without moments, half of 62 measured slopes, all under 10 cm⁻¹ per GPa, were met within 0.4, and nine in ten within 1.1."}, "notes": ["A Grüneisen parameter is −d ln ν/d ln V, and a slope is that times the frequency over the bulk modulus, both at zero pressure and 0 K.", "In our tests, two codes' Grüneisen parameters differed by up to 0.15 for lines above 170 cm⁻¹, and mostly by up to 0.4 for those from 90 to 150, and none under 90 was compared. For a line near 90 cm⁻¹ that pressure softens fast, they were −5.9 and −4.4.", "Polar modes are taken at their transverse frequencies.", "The cell's angles change too, so the axes' changes needn't add up to the volume's.", "The remaining notes are on the crystal's structure and ground state.", "The gap in r²SCAN+rVV10 is typically 20 to 30% too narrow, by our tests."], "values": {"highest_mode_slope_cm-1_per_GPa": 4.0, "highest_mode_gruneisen_parameter": 0.22, "least_gruneisen_parameter_of_modes_from_50_cm-1": -0.1, "modes": [{"frequency_cm-1": 51, "symmetry": "Ag", "allowed_in": "Raman", "gruneisen_parameter": 2.4, "slope_cm-1_per_GPa": 5.2, "kinetic_energy_and_motion": "Ge 49%, S 41%"}, {"frequency_cm-1": 54, "symmetry": "Ag", "allowed_in": "Raman", "gruneisen_parameter": 1.1, "slope_cm-1_per_GPa": 2.5, "kinetic_energy_and_motion": "S 48%, Pd 46%"}, {"frequency_cm-1": 59, "symmetry": "Bg", "allowed_in": "Raman", "gruneisen_parameter": 0.1, "slope_cm-1_per_GPa": 0.2, "kinetic_energy_and_motion": "Pd 67%, S 32%"}, {"frequency_cm-1": 71, "symmetry": "Ag", "allowed_in": "Raman", "gruneisen_parameter": 1.2, "slope_cm-1_per_GPa": 3.6, "kinetic_energy_and_motion": "Pd 67%, Ge 17%, S 16%"}, {"frequency_cm-1": 88, "symmetry": "Bg", "allowed_in": "Raman", "gruneisen_parameter": 0.4, "slope_cm-1_per_GPa": 1.6, "kinetic_energy_and_motion": "Ge 72%, S 27%"}, {"frequency_cm-1": 99, "symmetry": "Au", "allowed_in": "infrared", "gruneisen_parameter": 0.0, "slope_cm-1_per_GPa": -0.2, "kinetic_energy_and_motion": "Ge 45%, Pd 30%, S 25%"}, {"frequency_cm-1": 109, "symmetry": "Bu", "allowed_in": "infrared", "gruneisen_parameter": 0.0, "slope_cm-1_per_GPa": 0.2, "kinetic_energy_and_motion": "S 51%, Pd 41%"}, {"frequency_cm-1": 134, "symmetry": "Ag", "allowed_in": "Raman", "gruneisen_parameter": 0.4, "slope_cm-1_per_GPa": 2.1, "kinetic_energy_and_motion": "Ge 41%, S 31%, Pd 28%"}, {"frequency_cm-1": 137, "symmetry": "Bu", "allowed_in": "infrared", "gruneisen_parameter": 0.7, "slope_cm-1_per_GPa": 3.9, "kinetic_energy_and_motion": "S 36%, Ge 35%, Pd 29%"}, {"frequency_cm-1": 147, "symmetry": "Bu", "allowed_in": "infrared", "gruneisen_parameter": -0.1, "slope_cm-1_per_GPa": -0.8, "kinetic_energy_and_motion": "S 57%, Ge 26%, Pd 17%"}, {"frequency_cm-1": 155, "symmetry": "Ag", "allowed_in": "Raman", "gruneisen_parameter": 1.3, "slope_cm-1_per_GPa": 9.0, "kinetic_energy_and_motion": "S 83%"}, {"frequency_cm-1": 281, "symmetry": "Bu", "allowed_in": "infrared", "gruneisen_parameter": 0.27, "slope_cm-1_per_GPa": 3.2, "kinetic_energy_and_motion": "S 76%, Pd 24%; stretches Pd–S"}, {"frequency_cm-1": 288, "symmetry": "Au", "allowed_in": "infrared", "gruneisen_parameter": 0.21, "slope_cm-1_per_GPa": 2.6, "kinetic_energy_and_motion": "S 100%; stretches Pd–S"}, {"frequency_cm-1": 289, "symmetry": "Ag", "allowed_in": "Raman", "gruneisen_parameter": 0.17, "slope_cm-1_per_GPa": 2.2, "kinetic_energy_and_motion": "S 56%, Pd 31%; stretches Pd–S"}, {"frequency_cm-1": 291, "symmetry": "Bg", "allowed_in": "Raman", "gruneisen_parameter": 0.17, "slope_cm-1_per_GPa": 2.1, "kinetic_energy_and_motion": "S 98%; stretches Pd–S"}, {"frequency_cm-1": 307, "symmetry": "Bu", "allowed_in": "infrared", "gruneisen_parameter": 0.19, "slope_cm-1_per_GPa": 2.5, "kinetic_energy_and_motion": "S 88%; stretches Pd–S"}, {"frequency_cm-1": 309, "symmetry": "Ag", "allowed_in": "Raman", "gruneisen_parameter": 0.23, "slope_cm-1_per_GPa": 3.0, "kinetic_energy_and_motion": "S 94%"}, {"frequency_cm-1": 336, "symmetry": "Au", "allowed_in": "infrared", "gruneisen_parameter": 0.24, "slope_cm-1_per_GPa": 3.4, "kinetic_energy_and_motion": "S 65%, Pd 26%; stretches Pd–S"}, {"frequency_cm-1": 337, "symmetry": "Bg", "allowed_in": "Raman", "gruneisen_parameter": 0.27, "slope_cm-1_per_GPa": 4.0, "kinetic_energy_and_motion": "S 68%, Pd 31%; stretches Pd–S"}, {"frequency_cm-1": 352, "symmetry": "Bu", "allowed_in": "infrared", "gruneisen_parameter": 0.31, "slope_cm-1_per_GPa": 4.7, "kinetic_energy_and_motion": "S 90%; stretches Ge–S and Pd–S"}, {"frequency_cm-1": 366, "symmetry": "Bg", "allowed_in": "Raman", "gruneisen_parameter": 0.36, "slope_cm-1_per_GPa": 5.7, "kinetic_energy_and_motion": "S 74%, Ge 26%; stretches Ge–S"}, {"frequency_cm-1": 367, "symmetry": "Au", "allowed_in": "infrared", "gruneisen_parameter": 0.31, "slope_cm-1_per_GPa": 4.9, "kinetic_energy_and_motion": "S 75%, Ge 20%; stretches Ge–S"}, {"frequency_cm-1": 373, "symmetry": "Ag", "allowed_in": "Raman", "gruneisen_parameter": 0.23, "slope_cm-1_per_GPa": 3.7, "kinetic_energy_and_motion": "S 96%; stretches Ge–S"}, {"frequency_cm-1": 379, "symmetry": "Ag", "allowed_in": "Raman", "gruneisen_parameter": 0.28, "slope_cm-1_per_GPa": 4.6, "kinetic_energy_and_motion": "S 71%, Ge 27%; stretches Ge–S"}, {"frequency_cm-1": 406, "symmetry": "Bu", "allowed_in": "infrared", "gruneisen_parameter": 0.13, "slope_cm-1_per_GPa": 2.3, "kinetic_energy_and_motion": "S 63%, Ge 37%; stretches Ge–S"}, {"frequency_cm-1": 420, "symmetry": "Bu", "allowed_in": "infrared", "gruneisen_parameter": 0.19, "slope_cm-1_per_GPa": 3.4, "kinetic_energy_and_motion": "S 70%, Ge 30%; stretches Ge–S"}, {"frequency_cm-1": 429, "symmetry": "Ag", "allowed_in": "Raman", "gruneisen_parameter": 0.22, "slope_cm-1_per_GPa": 4.0, "kinetic_energy_and_motion": "S 64%, Ge 36%; stretches Ge–S"}], "bulk_modulus_GPa": 23, "percent_change_of_axes_for_1_percent_of_volume": {"a": 0.47, "b": 0.06, "c": 0.48}}, "structure": {"cell": {"a": 14.185, "b": 3.462, "c": 9.102, "beta": 106.76}, "sites": [["Pd", "4i", 0.1137, 0, 0.4724], ["Ge", "4i", 0.4145, 0, 0.1917], ["S", "4i", 0.1289, 0, 0.9679], ["S", "4i", 0.3227, 0, 0.3543], ["S", "4i", 0.4221, 0, 0.7073]], "relaxed_in": "r²SCAN+rVV10", "starting_structure": "a calculated one from the Materials Project"}, "ground_state": {"method": "r²SCAN+rVV10", "program": "dft", "energy_above_hull_meV_per_atom": 0, "magnetic_order": "none"}, "notes_on_the_results": {"notes": ["A separate calculation of its harmonic spectrum, by frozen waves, found no imaginary mode at its own wavevectors."]}, "run_times": {"this_property": ["r²SCAN+rVV10 relaxation in a fixed cell, 9 runs (10 atoms, 225 k-points): from 7 s (1 step) to 20 s (4 steps) on 16 vCPUs (AMD EPYC), summing to 2.0 min.", "r²SCAN+rVV10 finite-difference Γ-point phonons with their ground state, 3 runs (10 atoms, 81 k-points): 52 to 80 s each on 16 vCPUs, summing to 3.1 min.", "Together these used 81 vCPU-minutes."]}}